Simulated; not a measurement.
{"formula": "Ca2Co2B2P4O16(OH)2·4H2O", "space_group": "P-1", "property": "magnetic ground state among collinear orders", "method": {"name": "r²SCAN+U (U = 2.3 eV on Co)", "program": "dft", "known_error": "On oxides and halides with a U in our tests, it told rightly whether a magnet has a net moment or is an antiferromagnet in 158 of 184, missed measured ordered moments by 0.3 μB on average, and gave an order to 10 of 11 that really have none. Its competing phases and elements may have used one too. Put on one zero, their energies agreed within 0.13 meV per atom in nine of ten, but about one magnetic run in fifty ended in another state."}, "notes": ["The formula unit of a net moment is CaCoH₅BP₂O₁₁.", "The moments are spins alone, and a site's is that within a sphere whose radius is about 0.4 of its atom's shortest bond.", "A label such as O8 counts that element's sites, in the structure's order.", "In our tests on oxides, the gap in r²SCAN with a U missed measured ones by 0.5 eV on average, and was about as often too wide as too narrow."], "caution": "Some of these results are doubtful; see the notes after them.", "structure": {"cell": {"a": 6.571, "b": 7.849, "c": 8.831, "alpha": 69.39, "beta": 83.89, "gamma": 74.23}, "sites": [["Ca", "2i", 0.0821, 0.0514, 0.1582], ["Co", "2i", 0.3244, 0.1759, 0.4036], ["H", "2i", 0.0781, 0.2752, 0.62], ["H", "2i", 0.0881, 0.5707, 0.1196], ["H", "2i", 0.161, 0.3647, 0.8876], ["H", "2i", 0.2677, 0.5541, 0.3207], ["H", "2i", 0.2744, 0.36, 0.6187], ["B", "2i", 0.461, 0.5184, 0.7909], ["P", "2i", 0.2055, 0.7638, 0.5484], ["P", "2i", 0.4388, 0.7885, 0.9349], ["O", "2i", 0.0026, 0.1852, 0.3626], ["O", "2i", 0.032, 0.3272, 0.9299], ["O", "2i", 0.1665, 0.76, 0.382], ["O", "2i", 0.2415, 0.9329, 0.9533], ["O", "2i", 0.2297, 0.2624, 0.5965], ["O", "2i", 0.327, 0.463, 0.2646], ["O", "2i", 0.327, 0.5564, 0.6517], ["O", "2i", 0.3517, 0.8908, 0.5383], ["O", "2i", 0.3635, 0.6496, 0.877], ["O", "2i", 0.3928, 0.1336, 0.1795], ["O", "2i", 0.4573, 0.3259, 0.895]], "relaxed_in": "r²SCAN+U (U = 2.3 eV on Co)", "starting_structure": "a calculated one from the Materials Project"}, "values": {"magnetic_order": "ferromagnetic", "kind_of_order_is_decided_in_this_method": false, "net_moment_μB_per_formula_unit": 3.0, "magnetisation_T": 0.17, "site_moments_μB": {"Co": 2.62, "O8": 0.05}, "list_of_orders": [{"order": "spins opposed in none of the Co–Co pairs at 3.15 Å, all at 5.50 Å, none at 6.30 Å and all at 7.70 Å", "energy_meV_per_magnetic_atom": -0.6}, {"order": "spins opposed in none of the Co–Co pairs at 3.15 Å, all at 5.50 Å, all at 6.30 Å and all at 7.70 Å", "energy_meV_per_magnetic_atom": -0.6}, {"order": "spins opposed in none of the Co–Co pairs at 3.15 Å, all at 5.50 Å, none at 6.30 Å and none at 7.70 Å", "energy_meV_per_magnetic_atom": -0.6}, {"order": "spins opposed in none of the Co–Co pairs at 3.15 Å, all at 5.50 Å, all at 6.30 Å and none at 7.70 Å", "energy_meV_per_magnetic_atom": -0.5}, {"order": "parallel spins", "energy_meV_per_magnetic_atom": 0}, {"order": "spins opposed in all of the Co–Co pairs at 3.15 Å, none at 5.50 Å, all at 6.30 Å and all at 7.70 Å", "energy_meV_per_magnetic_atom": 0.9}]}, "ground_state": {"method": "r²SCAN+U", "program": "dft", "energy_above_hull_meV_per_atom": 0}, "notes_on_the_results": {"notes": ["By their coarse meshes of k-points, the list's energies can be several meV off.", "The magnetic order is undecided, since the lowest states are too close to rank with confidence. One of them has opposed spins and no net moment, and the values are for another.", "No state is clearly lower than this one, of those found from 17 collinear starts. The list's distances and energies, per Co, are from rougher runs with fewer k-points, on the structure relaxed from parallel spins. With the full k-points, and relaxed only where that promised a gain, the best other state lies 0.6 meV per Co lower. That is so slight that parallel spins are shown by convention. In the rougher runs, an opposed order at +1.2 meV per Co has a gap in r²SCAN+U that is 0.08 eV wider than parallel spins'. The list leaves out further states, from −0.1 up.", "The electrons with a U may settle in several states, and this is the lowest that a search found in this cell."]}}